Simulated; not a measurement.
{"formula": "Ca(N3)2", "space_group": "Fddd", "property": "relaxed structure and formation energy", "method": {"name": "r²SCAN", "program": "dft", "known_error": "On compounds other than oxides and halides in our tests, it missed measured formation enthalpies by 0.06 eV per atom and volumes by 1.6% on average. Its competing phases and elements may have used one too. Put on one zero, their energies agreed within 0.13 meV per atom in nine of ten, but about one magnetic run in fifty ended in another state."}, "notes": ["A learned potential took the relaxation's first steps, and DFT finished it. No distortion of lower symmetry was looked for, except any that an order of spins or orbitals brings, so the crystal may be unstable against one.", "The hull is built from a list of measured and predicted phases of these elements, in the same method. Most of those were relaxed by a learned potential and then loosely by DFT, which in a few left the potential's cell as it was.", "A label such as N1 counts that element's sites, in the structure's order.", "The formation energy is relative to fcc Ca and N₂ molecules.", "r²SCAN makes azides too stable beside N₂. In our tests without dispersion, 11 metal azides all came out below their measured formation enthalpies (Gray and Waddington, 1956, Proc. R. Soc. Lond. A 235, 106), by 0.5 to 1.1 eV for each N₃ group. So an azide can seem stable though the real one would release energy by giving off N₂.", "The gap in r²SCAN is typically 20 to 30% too narrow, by our tests."], "caution": "Some of these results are doubtful; see the notes after them.", "structure": {"origin_choice": 2, "cell": {"a": 5.909, "b": 11.049, "c": 11.28}, "sites": [["Ca", "8a", 0.125, 0.125, 0.125], ["N", "16g", 0.125, 0.125, 0.4994], ["N", "32h", 0.0261, 0.3065, 0.9986]], "relaxed_in": "r²SCAN", "before_relaxation": {"source": "a calculated one from the Materials Project", "space_group": "Fddd", "origin_choice": 2, "cell": {"a": 5.931, "b": 11.078, "c": 11.276}, "sites": [["Ca", "8a", 0.125, 0.125, 0.125], ["N", "16g", 0.125, 0.125, 0.4996], ["N", "32h", 0.0264, 0.3065, 0.9985]]}}, "values": {"formation_energy_eV_per_atom": -0.201, "energy_above_hull_meV_per_atom": 86, "cohesive_energy_eV_per_atom": 4.6, "band_gap_eV": 3.9, "gap_is_direct": true, "least_direct_gap_eV": 3.9, "density_g_per_cm3": 2.24, "volume_Å3_per_atom": 13.15, "magnetic_order": "none", "dimensions_of_bonding": 3, "is_polar": false, "nearest_neighbours_Å": {"N–N": 1.17, "Ca–N": 2.53}, "neighbours": {"Ca": "8 N (4 at 2.53 and 4 at 2.60 Å) [CaN₈ square antiprism; 4 more N at 3.28 Å]", "N1": "2 N at 1.17 Å (178° apart)", "N2": "1 N at 1.17 Å and 2 Ca at 2.53 and 2.60 Å"}, "lowest_mixture_of_other_formulas": [{"formula": "N2", "space_group": "Pa-3", "share_of_atoms": 0.571, "formation_energy_eV_per_atom": -0.016, "structure_is_from": "the Materials Project"}, {"formula": "CaN2", "space_group": "I4/mmm", "share_of_atoms": 0.429, "formation_energy_eV_per_atom": -0.648, "structure_is_from": "the Materials Project"}], "energy_above_that_mixture_meV_per_atom": 86}, "measured": ["Measured: density 2.2 g/cm³.", "Measured: formation enthalpy 3.5 kcal/mol, or 0.0217 eV/atom (298 K).", "Measured: formation enthalpy 3.5 kcal/mol (298 K).", "Measured: formation enthalpy 14.6 kJ/mol."], "notes_on_the_results": {"notes": ["Through its 8 N, Ca shares edges with 4 Ca.", "Learned potentials relaxed some other structures of this formula and put them higher, and DFT didn't calculate them, so one may still be lower. The nearest is in space group P2_1/m, and is estimated to lie about 30 meV per atom higher.", "The relaxed crystal is itself among the listed phases, one from the Materials Project, and the Materials Project or the COD lists a sample in its space group.", "No moments survive from a start with parallel spins.", "The band gap is direct, at Γ."]}, "run_times": {"relaxation_and_ground_state": ["r²SCAN single point, 2 runs (14 atoms): 7 s (240 k-points) and 21 s (45 k-points, spin-polarised) on 4 vCPUs (AMD EPYC).", "r²SCAN relaxation (14 atoms, 45 k-points, 7 steps): 5 s on 4 vCPUs (AMD EPYC 9R45).", "r²SCAN single point with band energies (14 atoms, 45 k-points, bands at 88 k-points): 4 s on 16 vCPUs (AMD EPYC).", "r²SCAN single point with band energies (14 atoms, 45 k-points, bands at 4 k-points): 6 s on 4 vCPUs (AMD EPYC).", "Together these used 3.7 vCPU-minutes."]}}